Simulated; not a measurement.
{"formula": "Ba2MoO3F4", "space_group": "Cc", "property": "Seebeck coefficient against doping and temperature", "of": {"carriers": "holes"}, "method": {"name": "Boltzmann equation at a constant relaxation time, on HSE06's bands with spin–orbit coupling, as our own script fitted them to its levels and r²SCAN's", "program": "The DFT code and BoltzTraP2 26.3.1", "known_error": "In our only tests with gaps over 1 eV in r²SCAN, on three oxides and TiCoSb, whose gaps reach 2.2 eV, it fell short of all 14 measured coefficients, typically by a third."}, "notes": ["BoltzTraP2 interpolated the bands from 163 k-points that symmetry leaves distinct, and misses further points near the edges by about 1 meV.", "Each mass is that of one parabolic band with as many holes and the same conductivity or Seebeck coefficient.", "While one sign of carrier conducts, the coefficient depends on how the relaxation time changes with energy, and not on its length. The second set of values has scattering in proportion to the density of states, which in doped crystals missed measurements by more, nearly always falling short, and sometimes had the wrong sign.", "Doping only moves the Fermi level in the static crystal's bands, which is crude at 10²¹ per cm³. Phonon drag and polarons are left out, and whether the crystal can be so doped or so heated isn't calculated.", "The remaining notes are on the crystal's structure and ground state.", "In a wide-gap oxide of Ti, V, Nb, Ta, Mo or W, the gap in r²SCAN is typically 0 to 15% below the measured edge of absorption, by our tests."], "caution": "Some of these results are doubtful; see the notes after them.", "structure": {"cell": {"a": 11.421, "b": 9.428, "c": 7.198, "beta": 126.12}, "sites": [["Ba", "4a", 0, 0.1163, 0], ["Ba", "4a", 0.2072, 0.3214, 0.6803], ["Mo", "4a", 0.3839, 0.0343, 0.5581], ["O", "4a", 0.0587, 0.4085, 0.1787], ["O", "4a", 0.2834, 0.1823, 0.394], ["O", "4a", 0.3688, 0.061, 0.795], ["F", "4a", 0.0011, 0.1519, 0.3771], ["F", "4a", 0.1858, 0.0817, 0.8896], ["F", "4a", 0.3176, 0.464, 0.059], ["F", "4a", 0.4613, 0.1675, 0.1899]], "relaxed_in": "r²SCAN", "starting_structure": "a calculated one from the Materials Project"}, "values": {"net_doping_per_cm3": [1e+18, 1e+19, 1e+20, 1e+21], "seebeck_coefficient_microvolt_per_K": {"300 K": [758, 559, 361, 162], "600 K": [787, 589, 390, 185], "900 K": [807, 608, 410, 207]}, "seebeck_coefficient_with_scattering_by_density_of_states_microvolt_per_K": {"300 K": [767, 568, 372, 188], "600 K": [799, 601, 402, 196], "900 K": [806, 608, 409, 203]}, "seebeck_coefficient_by_axis_microvolt_per_K": {"best conducting": {"300 K": [765, 567, 368, 168], "600 K": [788, 589, 390, 184], "900 K": [800, 601, 402, 198]}, "second": {"300 K": [721, 522, 323, 120], "600 K": [795, 597, 399, 209], "900 K": [862, 664, 466, 275]}, "third": {"300 K": [699, 500, 301, 98], "600 K": [768, 570, 372, 182], "900 K": [848, 650, 452, 266]}}, "conductivity_over_relaxation_time_1e18_per_ohm_m_s": {"300 K": [0.0034, 0.034, 0.34, 3.3], "600 K": [0.0029, 0.029, 0.29, 2.8], "900 K": [0.0024, 0.024, 0.24, 2.2]}, "conductivity_over_relaxation_time_by_axis_1e18_per_ohm_m_s": {"best conducting": {"300 K": [0.0088, 0.088, 0.88, 8.7], "600 K": [0.0079, 0.079, 0.78, 7.6], "900 K": [0.0063, 0.063, 0.62, 5.9]}, "second": {"300 K": [0.00076, 0.0076, 0.074, 0.61], "600 K": [0.00055, 0.0055, 0.055, 0.5], "900 K": [0.00052, 0.0052, 0.052, 0.51]}, "third": {"300 K": [0.0007, 0.007, 0.068, 0.5], "600 K": [0.00042, 0.0042, 0.041, 0.35], "900 K": [0.00036, 0.0036, 0.035, 0.33]}}, "fermi_level_below_the_valence_band_top_eV": {"300 K": [-0.17, -0.11, -0.05, 0.02], "600 K": [-0.39, -0.27, -0.15, -0.01], "900 K": [-0.61, -0.43, -0.25, -0.06]}, "conductivity_mass_in_electron_masses": {"300 K": [8.3, 8.3, 8.3, 8.6], "600 K": [9.6, 9.6, 9.6, 10], "900 K": [12, 12, 12, 13]}, "seebeck_mass_in_electron_masses": {"300 K": [7.7, 7.7, 7.7, 6.8], "600 K": [4.9, 4.9, 4.8, 4.2], "900 K": [3.8, 3.8, 3.7, 3.4]}, "highest_power_factor_over_relaxation_time_1e10_W_per_m_K2_s": {"300 K": 8.7, "600 K": 9.6, "900 K": 9.6}, "doping_at_that_power_factor_per_cm3": {"300 K": 8e+20, "600 K": 9e+20, "900 K": 1e+21}, "seebeck_coefficient_at_that_power_factor_microvolt_per_K": {"300 K": 182, "600 K": 196, "900 K": 207}, "gap_of_these_bands_eV": 4.68}, "ground_state": {"method": "r²SCAN", "program": "dft", "energy_above_hull_meV_per_atom": 0, "magnetic_order": "none"}, "notes_on_the_results": {"notes": ["The holes are so heavy that they may hop rather than move in bands, which the calculation assumes.", "The bands are r²SCAN's, corrected by a fit to HSE06's own levels at 49 k-points. Near the edges the fit misses a point that is left out of it by about 11 meV, on average.", "The bands have a gap of 4.68 eV, against a gap of 3.63 eV in r²SCAN with spin–orbit coupling.", "Within 0.3 eV of their top, the valence bands have maxima at the zone-boundary point k = (0, 1, 0) (one valley), at Γ (one valley, 0.19 eV lower) and at a point near k = (0.02, 0.78, 0) (one valley, in one spin–orbit branch, 0.30 eV lower). Here k is in the reciprocal axes of the conventional cell. Near the valence band's top the fit misses one of HSE06's own levels by 37 meV, so a valley there may be only the fit's, and the holes' masses and coefficients may be well off. Valleys with a barrier of under 15 meV between them count as one. Where the coupling parts the spins, a valley that is named for a point may lie beside it.", "The values without an axis are for grains of all orientations side by side. In so low a symmetry the axes are the conductivity's principal ones, which are found anew at each doping and temperature. It can conduct under 5% as well along the third as it does at best, so the coefficient there is of little use.", "The highest power factor is sought among the dopings of 10¹⁷ to 10²¹ per cm³ that give the coefficient the carriers' own sign, and leave the Fermi level within 0.5 eV of the gap. At 900 K it is still rising at one of those limits."]}, "run_times": {"this_property": ["r²SCAN+SOC single point with band energies, 5 runs (20 atoms, 32 k-points): from 21 s (bands at 7 k-points) to 1.7 min (bands at 72 k-points) on 16 vCPUs, summing to 4.5 min.", "Gaussian-process model of a hybrid's correction to the bands, 4 runs: 2 to 3 s each on 4 vCPUs (AMD EPYC), summing to 10 s.", "HSE06+SOC single point with band energies, 4 runs (20 atoms, 16 k-points, light settings): from 2.4 min (bands at 12 k-points) to 3.9 min (bands at 9 k-points) on 32 vCPUs (Intel Xeon), summing to 12 min.", "BoltzTraP2, band interpolation and Boltzmann transport (20 atoms, 46 bands, 163 irreducible k-points): 10 s on 4 vCPUs (AMD EPYC).", "BoltzTraP2, band interpolation and search for valleys (20 atoms, 46 bands, 163 irreducible k-points): 3 s on 4 vCPUs (AMD EPYC).", "Together these used 7.9 vCPU-hours."]}}